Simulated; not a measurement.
{"formula": "MgNi15Sn4", "space_group": "P4/mmm", "property": "orbital make-up of the electronic states", "method": {"name": "r²SCAN, with Löwdin's projections of the states", "program": "our DFT code", "known_error": "In our tests on 61 crystals, our DFT code and VASP agreed within 0.05 eV on a centre and 1 point on a share nine times in ten, but another choice of orbitals often changes a share by 10 to 60% of itself, and typically moves a centre by 0.1 eV, or by 0.3 for an early metal's d and 0.7 for a metal's p."}, "notes": ["Our DFT code projects the states on free atoms' orbitals, made orthogonal by Löwdin's method, and our own script averages over energy, so counts and shares are approximate.", "A shell's centre is the mean energy of the middle 80% of its filled states, over all its element's atoms, and its marks are the means around their 10% and 90% points. Its count includes its share of the bonds, so a formally empty shell has one too.", "Energies are from the Fermi level, and states are counted down to −12 eV, or −17 for Sn 5s and Sn 5p. A shell may have gaps between its marks, so its centre is a mean and needn't be a level. Weight in a distant band can pull a mark far out, and the centre too.", "Densities of states are of both spins, and are converged to about 5%, except beside narrow peaks and in dips. Those at the Fermi level are averaged over about 0.1 eV, so beside a steep edge they take in its tail.", "The rest of the states lies in shells that aren't named, such as most elements' outer s, or in no orbital, as between the atoms. Most metals' empty p shells aren't projected on, so their neighbours' counts and shares take in part of that weight.", "These states are calculated without spin–orbit coupling, which would split Sn 5p.", "The remaining notes are on the crystal's structure and ground state.", "r²SCAN can give a metal moments that are too large, or that the real one lacks, and can choose the wrong order."], "caution": "The crystal's structure or ground state is in some doubt; see the notes after the results.", "values": {"filled_shells": {"Ni 3d": {"electrons_per_atom": 8.9, "centre_eV": -1.77, "lower_mark_eV": -3.4, "upper_mark_eV": -0.6}, "Sn 5s": {"electrons_per_atom": 1.5, "centre_eV": -8.5, "lower_mark_eV": -10.6, "upper_mark_eV": -2.8}, "Sn 5p": {"electrons_per_atom": 3.0, "centre_eV": -4.54, "lower_mark_eV": -7.2, "upper_mark_eV": -2.0}}, "states_at_the_fermi_level_per_eV_per_atom": 0.59, "mean_states_per_eV_per_atom_in_ranges_from_the_fermi_level": {"−1.5 to 0 eV": 2.2, "−0.3 to 0 eV": 0.84, "0 to 0.3 eV": 0.42, "0 to 1.5 eV": 0.43}, "shares_at_the_fermi_level_percent": {"Ni 3d": 88, "Sn 5p": 4, "Sn 5s": 1, "the rest": 6}, "states_at_the_fermi_level_per_eV_per_atom_of_its_element": {"Ni 3d": 0.69, "Sn 5s": 0.043, "Sn 5p": 0.13}}, "structure": {"cell": {"a": 3.681, "c": 18.296}, "sites": [["Mg", "1a", 0, 0, 0], ["Ni", "1c", 0.5, 0.5, 0], ["Ni", "2e", 0, 0.5, 0.5], ["Ni", "2h", 0.5, 0.5, 0.1985], ["Ni", "2h", 0.5, 0.5, 0.3991], ["Ni", "4i", 0, 0.5, 0.0963], ["Ni", "4i", 0, 0.5, 0.2978], ["Sn", "2g", 0, 0, 0.1962], ["Sn", "2g", 0, 0, 0.3989]], "relaxed_in": "r²SCAN", "starting_structure": "a calculated one from the Alexandria database"}, "ground_state": {"method": "r²SCAN", "program": "our DFT code", "energy_above_hull_meV_per_atom": 26, "magnetic_order": "ferromagnetic", "kind_of_order_is_decided_in_this_method": false}, "notes_on_the_results": {"notes": ["Within 1.5 eV of the Fermi level the density of states, per eV and atom and averaged over about 0.1 eV, is highest (3.87) at −1.15 eV. It stays above half of that from −1.48 to −0.63 eV. Within 1.5 eV of the Fermi level it is lowest (0.30) at the upper end of that range.", "The remaining notes are on the crystal's structure and ground state.", "The magnetic order is undecided, since the lowest states are too close to rank with confidence."]}, "run_times": {"this_property": ["Our DFT code, r²SCAN single point with density of states (20 atoms, 300 k-points, 1,296-point k-mesh for the density of states, spin-polarised): 3.9 min on 16 vCPUs (Intel Xeon)."]}}